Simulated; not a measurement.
{"series": "Ions by the loss of X from MgEtX, in the gas", "what_changes": "the ligand X", "about": "These values are gathered from the members' own records, and the series may have further members that aren't given here. A pair of members is compared in the methods that have both. The methods disagree on it if two put it in opposite orders, each by more than any stated margin, and it's otherwise too close to tell if one is within that margin. Signs are counted likewise. A percentage is null where the mean size is within the margin. Agreement between methods doesn't show that they're right.", "quantities": [{"quantity": "the threshold at 0 K of dissociative attachment, with the electron on what is lost, in eV", "methods_and_checks": ["A threshold is the least energy that an electron has to bring for the parts at rest, with no barrier or resonance calculated, and a negative one means that the step gives out energy. Single points in PySCF, in a triple-zeta basis with diffuse functions (quadruple zeta for CCSD(T)), on ωB97X-D3(BJ) structures, with a shared spin–orbit shift and, unless the value is vertical, zero-point energy. A member may never have been made. Each ion has the lowest form that any start reached. Other isomers weren't searched for, and may lie lower. Thresholds of attachment aren't checked against measurements."], "members": [{"member": "e⁻ + MgHEt → MgEt + H⁻ (X = H)", "ωB97M-V": 2.24, "PBE0-D3(BJ)": 2.13, "r²SCAN-D4": 2.11, "B2GP-PLYP-D3(BJ)": 2.3, "CCSD(T)": 2.23}, {"member": "e⁻ + MgEt2 → MgEt + C2H5⁻ (X = Et)", "ωB97M-V": 2.64, "PBE0-D3(BJ)": 2.54, "r²SCAN-D4": 2.46, "B2GP-PLYP-D3(BJ)": 2.6, "CCSD(T)": 2.62}, {"member": "e⁻ + MgEtCl → MgEt + Cl⁻ (X = Cl)", "ωB97M-V": 1.34, "PBE0-D3(BJ)": 1.2, "r²SCAN-D4": 1.23, "B2GP-PLYP-D3(BJ)": 1.3, "CCSD(T)": 1.37}, {"member": "e⁻ + MgEt(NH2) → MgEt + NH2⁻ (X = NH2, amido)", "ωB97M-V": 2.95, "PBE0-D3(BJ)": 2.8, "r²SCAN-D4": 2.79, "B2GP-PLYP-D3(BJ)": 2.88, "CCSD(T)": 2.91}, {"member": "e⁻ + MgEt(OH) → MgEt + OH⁻ (X = OH, hydroxo)", "ωB97M-V": 3.03, "PBE0-D3(BJ)": 2.86, "r²SCAN-D4": 2.89, "B2GP-PLYP-D3(BJ)": 2.95, "CCSD(T)": 3.03}], "agreement": {"margin": 0.05, "all methods": {"on_each_member's_sign": {"agree": 5, "disagree": 0}, "on_each_pair's_order": {"agree": 10, "disagree": 0}}, "PBE0-D3(BJ) against ωB97M-V": {"on_each_member's_sign": {"agree": 5, "disagree": 0}, "on_each_pair's_order": {"agree": 10, "disagree": 0}, "mean_difference": -0.134, "mean_absolute_difference_as_percent_of_the_mean_size": 5.5, "mean_absolute_difference_in_changes_between_members_as_percent_of_their_mean_size": 4.4}, "r²SCAN-D4 against ωB97M-V": {"on_each_member's_sign": {"agree": 5, "disagree": 0}, "on_each_pair's_order": {"agree": 10, "disagree": 0}, "mean_difference": -0.144, "mean_absolute_difference_as_percent_of_the_mean_size": 5.9, "mean_absolute_difference_in_changes_between_members_as_percent_of_their_mean_size": 4.2}, "B2GP-PLYP-D3(BJ) against ωB97M-V": {"on_each_member's_sign": {"agree": 5, "disagree": 0}, "on_each_pair's_order": {"agree": 10, "disagree": 0}, "mean_difference": -0.034, "mean_absolute_difference_as_percent_of_the_mean_size": 2.4, "mean_absolute_difference_in_changes_between_members_as_percent_of_their_mean_size": 7.6}, "CCSD(T) against ωB97M-V": {"on_each_member's_sign": {"agree": 5, "disagree": 0}, "on_each_pair's_order": {"agree": 10, "disagree": 0}, "mean_difference": -0.008, "mean_absolute_difference_as_percent_of_the_mean_size": 0.8, "mean_absolute_difference_in_changes_between_members_as_percent_of_their_mean_size": 3.9}}}, {"quantity": "the threshold at 0 K of dissociative ionisation, in eV", "methods_and_checks": ["A threshold is the least energy that an electron has to bring for the parts at rest, with no barrier or resonance calculated, and a negative one means that the step gives out energy. Single points in PySCF, in a triple-zeta basis with diffuse functions (quadruple zeta for CCSD(T)), on ωB97X-D3(BJ) structures, with a shared spin–orbit shift and, unless the value is vertical, zero-point energy. A member may never have been made. Each ion has the lowest form that any start reached. Other isomers weren't searched for, and may lie lower. The check that follows covers only the members that are marked as within it. On 16 measured thresholds of dissociative ionisation (of halomethanes, three hydrides and three carbonyls), ωB97M-V is off by a mean of 0.25 eV (2.1%), which passes the limit of 3% that was set beforehand, as do its trends."], "members": [{"member": "e⁻ + MgHEt → MgEt⁺ + H + 2 e⁻ (X = H)", "ωB97M-V": 9.38, "PBE0-D3(BJ)": 9.23, "r²SCAN-D4": 9.32, "B2GP-PLYP-D3(BJ)": 9.21, "CCSD(T)": 9.34}, {"member": "e⁻ + MgEt2 → MgEt⁺ + C2H5 + 2 e⁻ (X = Et)", "ωB97M-V": 8.77, "PBE0-D3(BJ)": 8.66, "r²SCAN-D4": 8.56, "B2GP-PLYP-D3(BJ)": 8.66, "CCSD(T)": 8.79}, {"member": "e⁻ + MgEtCl → MgEt⁺ + Cl + 2 e⁻ (X = Cl)", "ωB97M-V": 11.31, "PBE0-D3(BJ)": 11.23, "r²SCAN-D4": 11.34, "B2GP-PLYP-D3(BJ)": 11.21, "CCSD(T)": 11.29}, {"member": "e⁻ + MgEt(NH2) → MgEt⁺ + NH2 + 2 e⁻ (X = NH2, amido)", "ωB97M-V": 10.0, "PBE0-D3(BJ)": 9.85, "r²SCAN-D4": 9.86, "B2GP-PLYP-D3(BJ)": 9.92, "CCSD(T)": 10.03}, {"member": "e⁻ + MgEt(OH) → MgEt⁺ + OH + 2 e⁻ (X = OH, hydroxo)", "ωB97M-V": 11.11, "PBE0-D3(BJ)": 10.95, "r²SCAN-D4": 11.04, "B2GP-PLYP-D3(BJ)": 11.08, "CCSD(T)": 11.21}], "agreement": {"margin": 0.05, "all methods": {"on_each_member's_sign": {"agree": 5, "disagree": 0}, "on_each_pair's_order": {"agree": 10, "disagree": 0}}, "PBE0-D3(BJ) against ωB97M-V": {"on_each_member's_sign": {"agree": 5, "disagree": 0}, "on_each_pair's_order": {"agree": 10, "disagree": 0}, "mean_difference": -0.13, "mean_absolute_difference_as_percent_of_the_mean_size": 1.3, "mean_absolute_difference_in_changes_between_members_as_percent_of_their_mean_size": 2.9}, "r²SCAN-D4 against ωB97M-V": {"on_each_member's_sign": {"agree": 5, "disagree": 0}, "on_each_pair's_order": {"agree": 10, "disagree": 0}, "mean_difference": -0.09, "mean_absolute_difference_as_percent_of_the_mean_size": 1.0, "mean_absolute_difference_in_changes_between_members_as_percent_of_their_mean_size": 8.2}, "B2GP-PLYP-D3(BJ) against ωB97M-V": {"on_each_member's_sign": {"agree": 5, "disagree": 0}, "on_each_pair's_order": {"agree": 10, "disagree": 0}, "mean_difference": -0.098, "mean_absolute_difference_as_percent_of_the_mean_size": 1.0, "mean_absolute_difference_in_changes_between_members_as_percent_of_their_mean_size": 4.6}, "CCSD(T) against ωB97M-V": {"on_each_member's_sign": {"agree": 5, "disagree": 0}, "on_each_pair's_order": {"agree": 10, "disagree": 0}, "mean_difference": 0.018, "mean_absolute_difference_as_percent_of_the_mean_size": 0.4, "mean_absolute_difference_in_changes_between_members_as_percent_of_their_mean_size": 4.8}}}, {"quantity": "the threshold at 0 K of dissociative attachment, with the electron on what remains, in eV", "methods_and_checks": ["A threshold is the least energy that an electron has to bring for the parts at rest, with no barrier or resonance calculated, and a negative one means that the step gives out energy. Single points in PySCF, in a triple-zeta basis with diffuse functions (quadruple zeta for CCSD(T)), on ωB97X-D3(BJ) structures, with a shared spin–orbit shift and, unless the value is vertical, zero-point energy. A member may never have been made. Each ion has the lowest form that any start reached. Other isomers weren't searched for, and may lie lower. Thresholds of attachment aren't checked against measurements."], "members": [{"member": "e⁻ + MgHEt → MgEt⁻ + H (X = H)", "ωB97M-V": 2.14, "PBE0-D3(BJ)": 1.92, "r²SCAN-D4": 2.04, "B2GP-PLYP-D3(BJ)": 2.04, "CCSD(T)": 2.01}, {"member": "e⁻ + MgEt2 → MgEt⁻ + C2H5 (X = Et)", "ωB97M-V": 1.54, "PBE0-D3(BJ)": 1.35, "r²SCAN-D4": 1.28, "B2GP-PLYP-D3(BJ)": 1.48, "CCSD(T)": 1.46}, {"member": "e⁻ + MgEtCl → MgEt⁻ + Cl (X = Cl)", "ωB97M-V": 4.07, "PBE0-D3(BJ)": 3.93, "r²SCAN-D4": 4.06, "B2GP-PLYP-D3(BJ)": 4.03, "CCSD(T)": 3.96}, {"member": "e⁻ + MgEt(NH2) → MgEt⁻ + NH2 (X = NH2, amido)", "ωB97M-V": 2.76, "PBE0-D3(BJ)": 2.55, "r²SCAN-D4": 2.58, "B2GP-PLYP-D3(BJ)": 2.75, "CCSD(T)": 2.69}, {"member": "e⁻ + MgEt(OH) → MgEt⁻ + OH (X = OH, hydroxo)", "ωB97M-V": 3.87, "PBE0-D3(BJ)": 3.64, "r²SCAN-D4": 3.76, "B2GP-PLYP-D3(BJ)": 3.91, "CCSD(T)": 3.88}], "agreement": {"margin": 0.05, "all methods": {"on_each_member's_sign": {"agree": 5, "disagree": 0}, "on_each_pair's_order": {"agree": 10, "disagree": 0}}, "PBE0-D3(BJ) against ωB97M-V": {"on_each_member's_sign": {"agree": 5, "disagree": 0}, "on_each_pair's_order": {"agree": 10, "disagree": 0}, "mean_difference": -0.198, "mean_absolute_difference_as_percent_of_the_mean_size": 6.9, "mean_absolute_difference_in_changes_between_members_as_percent_of_their_mean_size": 3.1}, "r²SCAN-D4 against ωB97M-V": {"on_each_member's_sign": {"agree": 5, "disagree": 0}, "on_each_pair's_order": {"agree": 10, "disagree": 0}, "mean_difference": -0.132, "mean_absolute_difference_as_percent_of_the_mean_size": 4.6, "mean_absolute_difference_in_changes_between_members_as_percent_of_their_mean_size": 8.5}, "B2GP-PLYP-D3(BJ) against ωB97M-V": {"on_each_member's_sign": {"agree": 5, "disagree": 0}, "on_each_pair's_order": {"agree": 10, "disagree": 0}, "mean_difference": -0.034, "mean_absolute_difference_as_percent_of_the_mean_size": 1.7, "mean_absolute_difference_in_changes_between_members_as_percent_of_their_mean_size": 4.9}, "CCSD(T) against ωB97M-V": {"on_each_member's_sign": {"agree": 5, "disagree": 0}, "on_each_pair's_order": {"agree": 10, "disagree": 0}, "mean_difference": -0.076, "mean_absolute_difference_as_percent_of_the_mean_size": 2.8, "mean_absolute_difference_in_changes_between_members_as_percent_of_their_mean_size": 4.7}}}]}